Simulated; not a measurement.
{"formula": "Ca2NiB10", "space_group": "Pbam", "property": "electric field gradients and quadrupole couplings", "method": {"name": "r²SCAN", "program": "our DFT code", "known_error": "In our tests on 74 crystals, 83 quadrupole couplings of various elements lay typically 10% from the measured ones, and within 25% four times in five, though small ones can be far off."}, "notes": ["The gradients are for atoms at rest. Vzz is the tensor's principal value of largest size. A coupling is the size of eQVzz/h, for the isotope's tabulated quadrupole moment Q (Stone, IAEA, INDC(NDS)-0833, 2021). A site's number counts its element's sites in the structure's order.", "The gradient at Ni is less sure than the known error says. In our repeats of gradients over 0.3 × 10²¹ V/m² that passed our other checks, our DFT code's and VASP's sizes differed by over a quarter at 17 of 48 sites of Ni and 12 of 44 of Ir, against 4% of all others."], "caution": "Some of these results are doubtful; see the notes after them.", "values": {"sites": {"Ca": {"Vzz_1e21_V_per_m2": 1.13, "asymmetry": 0.52, "isotope": "43Ca", "quadrupole_coupling_size_MHz": 1.11, "highest_NQR_line_MHz": 0.232}, "Ni": {"Vzz_1e21_V_per_m2": 7.24, "asymmetry": 0.18, "isotope": "61Ni", "quadrupole_coupling_size_MHz": 28.3, "highest_NQR_line_MHz": 14.3}, "B1": {"Vzz_1e21_V_per_m2": -1.29, "asymmetry": 0.09, "Vzz_axis": "towards a neighbouring B", "isotope": "11B", "quadrupole_coupling_size_MHz": 1.27, "highest_NQR_line_MHz": 0.634}, "B2": {"Vzz_1e21_V_per_m2": -1.23, "asymmetry": 0.33, "Vzz_axis": "towards a neighbouring B", "isotope": "11B", "quadrupole_coupling_size_MHz": 1.21, "highest_NQR_line_MHz": 0.614}, "B3": {"Vzz_1e21_V_per_m2": -1.25, "asymmetry": 0.02, "Vzz_axis": "towards a neighbouring B", "isotope": "11B", "quadrupole_coupling_size_MHz": 1.23, "highest_NQR_line_MHz": 0.615}, "B4": {"Vzz_1e21_V_per_m2": -1.1, "asymmetry": 0.18, "Vzz_axis": "along c (towards a neighbouring B)", "isotope": "11B", "quadrupole_coupling_size_MHz": 1.08, "highest_NQR_line_MHz": 0.542}}}, "structure": {"cell": {"a": 5.584, "b": 11.112, "c": 4.176}, "sites": [["Ca", "4g", 0.1911, 0.3642, 0], ["Ni", "2b", 0, 0, 0.5], ["B", "4h", 0.0251, 0.186, 0.5], ["B", "4h", 0.1275, 0.5417, 0.5], ["B", "4h", 0.1668, 0.6984, 0.5], ["B", "8i", 0.1961, 0.1125, 0.2022]], "relaxed_in": "r²SCAN", "starting_structure": "a calculated one from the Alexandria database"}, "ground_state": {"method": "r²SCAN", "program": "our DFT code", "energy_above_hull_meV_per_atom": 7, "magnetic_order": "none"}, "notes_on_the_results": {"notes": ["By Löwdin's projections, B1's p orbital along the axis of Vzz holds 0.93 electrons, and the two across it 0.82 each on average; B2's p orbital along the axis of Vzz holds 0.92 electrons, and the two across it 0.82 each on average; B3's p orbital along the axis of Vzz holds 0.93 electrons, and the two across it 0.77 each on average. These counts move charge from anions to cations, so they compare only between sites with like neighbours, and to about 0.03 electron. In our tests an imbalance of under 0.2 electron followed the gradient poorly.", "At Ca and Ni, a coarser mesh of k-points may change the gradient by up to a quarter, or by 0.04 × 10²¹ V/m² where it is small."]}, "run_times": {"this_property": ["Our DFT code, r²SCAN single point with electric field gradients, 2 runs (26 atoms): 10 s (192 k-points) and 13 s (378 k-points) on 16 vCPUs (AMD EPYC).", "Our DFT code, r²SCAN single point (26 atoms, 378 k-points): 19 s on 16 vCPUs (AMD EPYC).", "Together these used 11 vCPU-minutes."]}}